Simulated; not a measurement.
{"formula": "Sc5Mg4Cu", "space_group": "P4/mmm", "property": "orbital make-up of the electronic states", "method": {"name": "r²SCAN, with Löwdin's projections of the states", "program": "our DFT code", "known_error": "In our tests on 61 crystals, our DFT code and VASP agreed within 0.05 eV on a centre and 1 point on a share nine times in ten, but another choice of orbitals often changes a share by 10 to 60% of itself, and typically moves a centre by 0.1 eV, or by 0.3 for an early metal's d and 0.7 for a metal's p."}, "notes": ["Our DFT code projects the states on free atoms' orbitals, made orthogonal by Löwdin's method, and our own script averages over energy, so counts and shares are approximate.", "A shell's centre is the mean energy of the middle 80% of its filled states, over all its element's atoms, and its marks are the means around their 10% and 90% points. Its count includes its share of the bonds, so a formally empty shell has one too.", "Energies are from the Fermi level, and states are counted down to −12 eV, or −17 for Sc 3d. A shell may have gaps between its marks, so its centre is a mean and needn't be a level. Weight in a distant band can pull a mark far out, and the centre too.", "Densities of states are of both spins, and are converged to about 5%, except beside narrow peaks and in dips. Those at the Fermi level are averaged over about 0.1 eV, so beside a steep edge they take in its tail.", "The rest of the states lies in shells that aren't named, such as most elements' outer s, or in no orbital, as between the atoms. Most metals' empty p shells aren't projected on, so their neighbours' counts and shares take in part of that weight.", "The d shell of Sc is wide enough to take in part of the neighbours' states, so its weight in the filled states and at the Fermi level can be too high."], "caution": "The crystal's structure or ground state is in some doubt; see the notes after the results.", "structure": {"cell": {"a": 3.406, "c": 18.941}, "sites": [["Sc", "1a", 0, 0, 0], ["Sc", "2g", 0, 0, 0.2084], ["Sc", "2g", 0, 0, 0.4201], ["Mg", "2h", 0.5, 0.5, 0.1041], ["Mg", "2h", 0.5, 0.5, 0.3122], ["Cu", "1d", 0.5, 0.5, 0.5]], "relaxed_in": "r²SCAN", "starting_structure": "a calculated one from the Alexandria database"}, "values": {"filled_shells": {"Sc 3d": {"electrons_per_atom": 2.1, "centre_eV": -1.09, "lower_mark_eV": -3.1, "upper_mark_eV": -0.2}, "Cu 3d": {"electrons_per_atom": 9.7, "centre_eV": -3.27, "lower_mark_eV": -3.6, "upper_mark_eV": -2.8}}, "states_at_the_fermi_level_per_eV_per_atom": 0.81, "mean_states_per_eV_per_atom_in_ranges_from_the_fermi_level": {"−1.5 to 0 eV": 0.77, "−0.3 to 0 eV": 0.89, "0 to 0.3 eV": 0.76, "0 to 1.5 eV": 1.03}, "shares_at_the_fermi_level_percent": {"Sc 3d": 73, "Cu 3d": 2, "the rest": 25}, "states_at_the_fermi_level_per_eV_per_atom_of_its_element": {"Sc 3d": 1.19, "Cu 3d": 0.13}}, "ground_state": {"method": "r²SCAN", "program": "our DFT code", "energy_above_hull_meV_per_atom": 17, "magnetic_order": "ferromagnetic", "kind_of_order_is_decided_in_this_method": false}, "notes_on_the_results": {"notes": ["Within 1.5 eV of the Fermi level the density of states, per eV and atom and averaged over about 0.1 eV, is highest (1.40) at +1.40 eV. Within 1.5 eV of the Fermi level it is lowest (0.44) at the lower end of that range.", "The remaining notes are on the crystal's structure and ground state.", "The magnetic order is undecided, since the lowest states are too close to rank with confidence. DFT often gives a metal weak moments that the real one lacks, so this one's may not be real."]}, "run_times": {"this_property": ["Our DFT code, r²SCAN single point with density of states (10 atoms, 300 k-points, 1,444-point k-mesh for the density of states, spin-polarised): 36 s on 16 vCPUs (AMD EPYC)."]}}